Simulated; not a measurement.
{"formula": "Sr2TiO4", "space_group": "I4/mmm", "property": "the band gap in LAK, TASK, mTASK or HLE17, semilocal stand-ins for a hybrid", "method": {"name": "a meta-GGA made for gaps, starting from the crystal as relaxed in r²SCAN", "program": "VASP 6.6.1", "settings": {"functional": "LAK"}, "run_in": "LAK", "in_general": "Each meta-GGA is self-consistent on the ground state's structure and magnetic order, without spin–orbit coupling. In our tests against measured gaps, mean errors for s–p semiconductors and wide-gap insulators were: TASK +0.1 and −0.5 eV, mTASK +0.4 and +0.5, LAK −0.2 and −2.4, HLE17 −0.3 and −1.7, and r²SCAN −0.6 and −2.5. All were low for oxides with empty d shells, and TASK averaged −0.7 in oxides and fluorides. VASP gives the levels, and our own scripts find the band edges. Any check in GPAW calls Libxc through a wrapper of our own for LAK and HLE17, and makes some of its PAW files afresh."}, "values": {"band_gap_in_LAK_in_eV": 2.57, "excess_of_the_least_direct_gap_over_the_band_gap_in_LAK_in_eV": 0.2}, "structure": {"cell": {"a": 3.889, "c": 12.586}, "sites": [["Sr", "4e", 0, 0, 0.3547], ["Ti", "2a", 0, 0, 0], ["O", "4c", 0, 0.5, 0], ["O", "4e", 0, 0, 0.1578]], "relaxed_in": "r²SCAN", "starting_structure": "a measured one from the Crystallography Open Database"}, "notes_on_the_results": {"notes": ["Band gap in LAK, by VASP, on the structure that r²SCAN gave: 2.57 eV, indirect, from the zone-boundary point k = (0.5, 0.5, 0) to Γ. The least direct gap is 2.77 eV, at Γ. Here k is in the reciprocal axes of the conventional cell.", "Band gap in r²SCAN itself, by our DFT code in the ground state: 2.43 eV, indirect, from the zone-boundary point k = (0.5, 0.5, 0) to Γ."]}, "run_times": {"this_calculation": ["VASP, LAK ground state and band-edge search (7 atoms, 100 k-points): 80 s on 16 vCPUs (AMD EPYC)."]}}